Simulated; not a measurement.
{"formula": "CaZn2IrO6", "space_group": "C2/c", "property": "relaxed structure and formation energy", "method": {"name": "r²SCAN", "program": "dft", "known_error": "On oxides and halides in our tests, it missed measured formation enthalpies by 0.07 eV per atom and volumes by 1% on average. Its competing phases and elements may have used any of our builds. Put on one zero, their energies agreed within 0.13 meV per atom in nine of ten, but about one magnetic run in fifty ended in another state."}, "notes": ["A learned potential took the relaxation's first steps, and DFT finished it. No distortion of lower symmetry was looked for, except any that an order of spins or orbitals brings, so the crystal may be unstable against one.", "The values with spin–orbit coupling rest on a further run, with no atom moved and the spins started along c. All the others leave it out.", "The hull is built from a list of measured and predicted phases of these elements, in the same method. Most of those were relaxed by a learned potential and then loosely by DFT, which in a few left the potential's cell as it was.", "In our tests the cohesive energies of 22 transition metals missed by 0.4 eV per atom on average, and a compound carries its elements' errors in proportion.", "A label such as O1 counts that element's sites, in the structure's order.", "The formation energy is relative to fcc Ca, hcp Zn, fcc Ir and O₂ molecules.", "Our list of phases has no other structure of this formula, so none was compared.", "The magnetic orders were compared without spin–orbit coupling, which is strong on Ir, and can change which is lowest.", "r²SCAN can choose the wrong magnetic order, or give one to a crystal that really has none."], "caution": "Some of these results are doubtful; see the notes after them.", "values": {"formation_energy_eV_per_atom": -1.587, "energy_above_hull_meV_per_atom": 56, "cohesive_energy_eV_per_atom": 4.51, "band_gap_eV": 0.46, "gap_is_direct": false, "least_direct_gap_eV": 0.68, "density_g_per_cm3": 6.23, "volume_Å3_per_atom": 12.24, "magnetic_order": "antiferromagnetic", "kind_of_order_is_decided_in_this_method": true, "net_moment_μB_per_formula_unit": 0.0, "formation_energy_with_spin_orbit_eV_per_atom": -1.595, "band_gap_with_spin_orbit_eV": 0.42, "dimensions_of_bonding": 3, "is_polar": false, "nearest_neighbours_Å": {"Ir–O": 1.9, "Zn–O": 1.93, "Ca–O": 2.27}, "neighbours": {"Ca": "6 O (2 at 2.27, 2 at 2.32 and 2 at 2.35 Å)", "Zn": "4 O at 1.93 to 1.97 Å [ZnO₄ tetrahedron, angles 100 to 124°]", "Ir": "6 O (2 at 1.90, 2 at 1.93 and 2 at 1.98 Å) [IrO₆ octahedron, angles 84 to 94°]", "O1": "1 Ir at 1.90 Å, 1 Zn at 1.93 Å (Ir–O–Zn 137°) and 1 Ca at 2.27 Å", "O2": "1 Zn at 1.94 Å, 1 Ir at 1.98 Å (Zn–O–Ir 127°) and 2 Ca at 2.32 and 2.35 Å", "O3": "1 Ir at 1.93 Å and 2 Zn at 1.96 and 1.97 Å"}, "shortest_distances_of_other_pairs_Å": {"Ca–Ca": 3.26, "Ca–Ir": 3.26, "Zn–Zn": 3.28, "Zn–Ir": 3.4, "Ca–Zn": 3.42}, "lowest_mixture_of_other_formulas": [{"formula": "Ca2Ir2O7", "space_group": "Fd-3m", "share_of_atoms": 0.55, "formation_energy_eV_per_atom": -1.795, "structure_is_from": "Alexandria"}, {"formula": "ZnO", "space_group": "P6_3mc", "share_of_atoms": 0.4, "formation_energy_eV_per_atom": -1.636, "structure_is_from": "the Materials Project"}, {"formula": "O2", "space_group": "C2/m", "share_of_atoms": 0.05, "formation_energy_eV_per_atom": -0.028, "structure_is_from": "the Materials Project"}], "energy_above_that_mixture_meV_per_atom": 56}, "structure": {"cell": {"a": 9.416, "b": 9.428, "c": 5.55, "beta": 96.28}, "sites": [["Ca", "4e", 0, 0.0906, 0.25], ["Zn", "8f", 0.1778, 0.4075, 0.3015], ["Ir", "4e", 0, 0.7277, 0.25], ["O", "8f", 0.1039, 0.2707, 0.0624], ["O", "8f", 0.1164, 0.1156, 0.6375], ["O", "8f", 0.1275, 0.4122, 0.6369]], "relaxed_in": "r²SCAN", "before_relaxation": {"source": "a calculated one from the Alexandria database", "space_group": "C2/c", "cell": {"a": 9.554, "b": 9.573, "c": 5.598, "beta": 96.56}, "sites": [["Ca", "4e", 0, 0.0889, 0.25], ["Zn", "8f", 0.1783, 0.4064, 0.3014], ["Ir", "4e", 0, 0.7276, 0.25], ["O", "8f", 0.1049, 0.2678, 0.0626], ["O", "8f", 0.1161, 0.1147, 0.6362], ["O", "8f", 0.1268, 0.4122, 0.6382]]}}, "notes_on_the_results": {"notes": ["Through its 6 O, Ca shares edges with 2 Ca and 3 Ir, and corners with 6 Zn. Through its 4 O, Zn shares corners with 3 Ca, 2 Zn (Zn–O–Zn 113°) and 4 Ir. Through its 6 O, Ir shares edges with 3 Ca, and corners with 8 Zn.", "The band gap is indirect, from the zone-boundary point k = (1, 0, −0.5) to Γ. The least direct gap lies at a point near k = (0.26, 0.66, 0.44). Here k is in the reciprocal axes of the conventional cell.", "Without a U, the gap in r²SCAN of a compound with moments on an open d shell can be several times too narrow."]}, "run_times": {"relaxation_and_ground_state": ["The learned potential PET-MAD, first guess at the structure, which DFT may not use (20 atoms): 26 s on 4 vCPUs (AMD EPYC).", "r²SCAN single point (20 atoms, 40 k-points, spin-polarised): 22 s on 4 vCPUs (AMD EPYC).", "r²SCAN single point, 14 runs: from 7 s (20 atoms, 120 k-points, light settings) to 47 s (40 atoms, 64 k-points, spin-polarised, light settings) on 16 vCPUs, summing to 5.4 min.", "r²SCAN relaxation, 2 runs (20 atoms, spin-polarised): 19 s (72 k-points, 5 steps) and 27 s (160 k-points, 6 steps) on 16 vCPUs (AMD EPYC).", "r²SCAN single point with band energies, 4 runs (20 atoms, spin-polarised): from 15 s (54 k-points, bands at 12 k-points) to 68 s (160 k-points, bands at 173 k-points) on 16 vCPUs (AMD EPYC), summing to 2.3 min.", "r²SCAN+SOC single point with band energies (20 atoms, 54 k-points, bands at 12 k-points): 45 s on 16 vCPUs (AMD EPYC).", "Together these used 2.5 vCPU-hours."]}}